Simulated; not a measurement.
{"formula": "NaCa2RhO4", "space_group": "Cmmm", "property": "spin–orbit splittings at the band edges", "method": {"name": "r²SCAN with spin–orbit coupling", "program": "dft", "known_error": "In our tests on 11 semiconductors with no atom heavier than tellurium, r²SCAN's split-off energies were typically 5% under the measured ones (in Carrier and Wei, arXiv:cond-mat/0403409), while its gaps are usually too narrow, and its spin splittings have had only one test against measurement (Sakano et al., arXiv:1205.3005)."}, "notes": ["The bands, and so the gap, were made self-consistent with spin–orbit coupling, with no atom moved.", "The crystal has an inversion, which with time reversal keeps every level twofold, so no band's spins are split.", "Coordinates of k are in the reciprocal axes of the conventional cell.", "The remaining notes are on the crystal's structure and ground state.", "In our tests on compounds of Rh, Ir, Pd, Pt or Au with oxygen or a halogen, the gap in r²SCAN was typically 30 to 50% narrower than HSE06's, which may itself be too wide."], "values": {"r²SCAN_gap_without_the_coupling_eV": 1.31, "r²SCAN_gap_with_the_coupling_eV": 1.31, "valence_top_at": "zone-boundary point k = (0, 1, 0)", "conduction_bottom_at": "zone-boundary point k = (0, 1, 0)", "valence_spin_splitting_meV": 0, "valence_spin_splitting_coefficient_α_eV_Å": 0, "conduction_spin_splitting_meV": 0, "conduction_spin_splitting_coefficient_α_eV_Å": 0}, "structure": {"cell": {"a": 6.585, "b": 9.147, "c": 3.251}, "sites": [["Na", "2a", 0, 0, 0], ["Ca", "4f", 0.25, 0.25, 0.5], ["Rh", "2b", 0.5, 0, 0], ["O", "4h", 0.2912, 0, 0.5], ["O", "4i", 0, 0.2642, 0]], "relaxed_in": "r²SCAN", "starting_structure": "a calculated one, made by putting other elements into a structure from the Materials Project or the Crystallography Open Database and relaxing it with the learned potential PET-OMat"}, "ground_state": {"method": "r²SCAN", "program": "dft", "energy_above_hull_meV_per_atom": 28, "magnetic_order": "none"}, "notes_on_the_results": {"notes": ["Without the coupling, neither edge is a threefold level that lies clear of the other bands, so no split-off energy is given."]}, "run_times": {"this_property": ["r²SCAN+SOC single point with band energies (8 atoms, 96 k-points, with a search for the band edges over many further k-points): 5 s on 16 vCPUs (AMD EPYC)."]}}